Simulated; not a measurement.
{"formula": "K3Ce2ThSe6", "space_group": "C2/m", "property": "band gap", "method": {"name": "HSE06, without phonons or spin–orbit coupling", "program": "dft", "known_error": "In our tests HSE06 left no gap in two magnets that are measured to have one of about 1 eV or more."}, "notes": ["The calculation keeps the crystal's symmetry, so it could miss a gap that needs orbitals or charges to order, or atoms to pair.", "The remaining notes are on the crystal's structure and ground state.", "r²SCAN leaves the 4f electron of trivalent Ce at the Fermi level, which can make an insulator a metal. A partly filled 4f shell has several states in r²SCAN, and a calculation can end in one that is up to 0.1 eV per atom above the lowest.", "r²SCAN+rVV10 can give a metal moments that are too large, or that the real one lacks, and can choose the wrong order."], "caution": "The crystal's structure or ground state is in some doubt; see the notes after the results.", "structure": {"cell": {"a": 7.509, "b": 12.999, "c": 7.975, "beta": 108.3}, "sites": [["K", "2a", 0, 0, 0], ["K", "4g", 0, 0.3309, 0], ["Ce", "4h", 0, 0.1662, 0.5], ["Th", "2d", 0, 0.5, 0.5], ["Se", "4i", 0.2474, 0, 0.7172], ["Se", "8j", 0.2348, 0.3371, 0.7165]], "relaxed_in": "r²SCAN+rVV10", "starting_structure": "a calculated one from the Alexandria database"}, "values": {"band_gap_eV": 0.0}, "ground_state": {"method": "r²SCAN+rVV10", "program": "dft", "energy_above_hull_meV_per_atom": 18, "band_gap_eV": 0.0, "band_gap_with_spin_orbit_eV": 0.0, "magnetic_order": "antiferromagnetic", "kind_of_order_is_decided_in_this_method": false}, "notes_on_the_results": {"notes": ["The remaining notes are on the crystal's structure and ground state.", "The magnetic order is undecided, since the lowest states are too close to rank with confidence.", "The ground state's Fermi level lies about 0.3 eV above a gap of about 0.5 eV, with 2 electrons between them for every 24 atoms."]}, "run_times": {"this_property": ["HSE06 single point with band energies, 2 runs (24 atoms, 12 k-points, bands at 8 k-points, spin-polarised): 18 to 26 min each on 32 vCPUs (Intel Xeon).", "PBEsol+U single point, 2 runs (24 atoms, 4 k-points, spin-polarised): 40 s to 4.9 min each on 4 vCPUs (Intel Xeon).", "PBEsol+U search for the lowest filling of the orbitals (24 atoms, 4 k-points, spin-polarised, light settings): 3.5 min on 4 vCPUs (Intel Xeon).", "Together these used 24 vCPU-hours."]}}